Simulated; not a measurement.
{"formula": "Ba2PdF6", "space_group": "Cmce", "property": "electronic permittivity and Born charges", "method": {"name": "HSE06 perturbation theory, with the ions held, on the structure from r²SCAN", "program": "dft", "known_error": "In our tests of HSE06 on 19 crystals without moments, the electronic permittivity was typically 2% from the measured one, and at worst 35% too low."}, "notes": ["The indices and the reflectance, at normal incidence, hold well below the gap and above the vibrations, and the polarisability is by Clausius and Mossotti's relation. A single permittivity is a mean over directions, and the single index and the reflectance follow from the mean electronic permittivity. The principal indices are listed lowest first, and the birefringence is their spread.", "Tensors have x along a and y in the plane of a and b, and a Born tensor is that of the atom at its site's listed position, with a row for each direction of the field. An element's sites are numbered in the structure's order.", "The structure's stability wasn't tested in HSE06.", "The remaining notes are on the crystal's structure and ground state.", "In our tests on compounds of Rh, Ir, Pd, Pt or Au with oxygen or a halogen, the gap in r²SCAN was typically 30 to 50% narrower than HSE06's, which may itself be too wide."], "values": {"electronic_permittivity": 2.36, "refractive_index": 1.54, "principal_refractive_indices": [1.527, 1.527, 1.552], "birefringence": 0.025, "reflectance_below_the_gap": 0.045, "electronic_polarisability_Å3_per_formula_unit": 12.2, "electronic_permittivity_tensor": [[2.41, 0, 0], [0, 2.33, 0], [0, 0, 2.33]], "born_charges_e": [{"site": "Ba", "mean": 2.68, "tensor": [[2.65, 0, 0], [0, 2.7, 0.13], [0, -0.08, 2.7]]}, {"site": "Pd", "mean": 1.75, "tensor": [[2.34, 0, 0], [0, 1.45, -0.91], [0, -0.91, 1.46]]}, {"site": "F1", "mean": -1.33, "tensor": [[-1.39, 0, 0.04], [0, -1.3, 0], [0.06, 0, -1.3]]}, {"site": "F2", "mean": -1.11, "tensor": [[-1.21, -0.43, 0.43], [-0.44, -1.06, 0.11], [0.44, 0.11, -1.07]]}]}, "structure": {"cell": {"a": 17.09, "b": 6.199, "c": 6.193}, "sites": [["Ba", "8d", 0.3396, 0, 0], ["Pd", "4a", 0, 0, 0], ["F", "8e", 0.25, 0.244, 0.25], ["F", "16g", 0.0825, 0.1581, 0.8416]], "relaxed_in": "r²SCAN", "starting_structure": "a measured one from the Crystallography Open Database"}, "ground_state": {"method": "r²SCAN", "program": "dft", "energy_above_hull_meV_per_atom": 0, "magnetic_order": "none"}, "run_times": {"this_property": ["HSE06 single point (18 atoms, 15 k-points): 14 s on 16 vCPUs (AMD EPYC).", "HSE06 DFPT permittivity and Born charges with their ground state (18 atoms, 15 k-points): 6.3 min on 16 vCPUs (AMD EPYC).", "Together these used 1.7 vCPU-hours."]}}